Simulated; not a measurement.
{"formula": "Mg2Rh3Al5", "space_group": "C2/c", "property": "relaxed structure and formation energy", "method": {"name": "r²SCAN", "program": "dft", "known_error": "On alloys and other crystals with few anions or none in our tests, it missed measured formation enthalpies by 0.05 eV per atom and volumes by 1.5% on average. Its competing phases and elements may have used any of our builds. Put on one zero, their energies agreed within 0.13 meV per atom in nine of ten, but about one magnetic run in fifty ended in another state."}, "notes": ["A learned potential took the relaxation's first steps, and DFT finished it. No distortion of lower symmetry was looked for, except any that an order of spins or orbitals brings, so the crystal may be unstable against one.", "The hull is built from a list of measured and predicted phases of these elements, in the same method. Most of those were relaxed by a learned potential and then loosely by DFT, which in a few left the potential's cell as it was.", "In our tests the cohesive energies of 22 transition metals missed by 0.4 eV per atom on average, and a compound carries its elements' errors in proportion.", "The states at the Fermi level are averaged over about 0.1 eV.", "A label such as Rh1 counts that element's sites, in the structure's order.", "The formation energy is relative to hcp Mg, fcc Rh and fcc Al.", "Our list of phases has no other structure of this formula, so none was compared."], "structure": {"cell": {"a": 9.458, "b": 12.195, "c": 5.396, "beta": 97.97}, "sites": [["Mg", "8f", 0.1204, 0.2286, 0.1062], ["Rh", "4e", 0, 0.4794, 0.25], ["Rh", "8f", 0.148, 0.1429, 0.5978], ["Al", "4e", 0, 0.0155, 0.25], ["Al", "8f", 0.1184, 0.3475, 0.5923], ["Al", "8f", 0.2281, 0.4606, 0.0348]], "relaxed_in": "r²SCAN", "before_relaxation": {"source": "a calculated one from the Alexandria database", "space_group": "C2/c", "cell": {"a": 9.615, "b": 12.292, "c": 5.41, "beta": 98.26}, "sites": [["Mg", "8f", 0.1199, 0.2264, 0.102], ["Rh", "4e", 0, 0.4829, 0.25], ["Rh", "8f", 0.1468, 0.1429, 0.595], ["Al", "4e", 0, 0.0139, 0.25], ["Al", "8f", 0.1191, 0.3471, 0.5873], ["Al", "8f", 0.2267, 0.46, 0.0393]]}}, "values": {"formation_energy_eV_per_atom": -0.664, "energy_above_hull_meV_per_atom": 97, "cohesive_energy_eV_per_atom": 4.43, "band_gap_eV": 0.0, "states_at_fermi_level_per_eV_per_atom": 0.36, "unenhanced_sommerfeld_coefficient_mJ_per_K2_per_mol_of_atoms": 0.85, "density_g_per_cm3": 5.3, "volume_Å3_per_atom": 15.41, "magnetic_order": "none", "dimensions_of_bonding": 3, "is_polar": false, "nearest_neighbours_Å": {"Rh–Al": 2.5, "Mg–Al": 2.77}, "neighbours": {"Mg": "7 Al at 2.77 to 3.13 Å, 4 Rh at 2.82 to 2.98 Å and 2 Mg at 2.89 and 2.93 Å", "Rh1": "8 Al at 2.57 to 2.60 Å and 2 Rh at 2.74 Å", "Rh2": "6 Al at 2.50 to 2.68 Å and 4 Mg at 2.82 to 2.98 Å", "Al1": "4 Rh (2 at 2.59 and 2 at 2.68 Å), 6 Al (2 at 2.72, 2 at 2.75 and 2 at 3.19 Å) and 2 Mg at 2.98 Å", "Al2": "4 Rh at 2.51 to 2.59 Å, 3 Al (1 at 2.60, 1 at 2.83 and 1 at 2.99 Å) and 4 Mg at 2.77 to 3.13 Å", "Al3": "4 Rh at 2.50 to 2.66 Å, 6 Al at 2.60 to 3.19 Å and 2 Mg at 2.87 and 3.05 Å"}, "lowest_mixture_of_other_formulas": [{"formula": "Rh2Al5", "space_group": "P6_3/mmc", "share_of_atoms": 0.467, "formation_energy_eV_per_atom": -0.797, "structure_is_from": "the Materials Project"}, {"formula": "RhAl", "space_group": "Pm-3m", "share_of_atoms": 0.333, "formation_energy_eV_per_atom": -1.167, "structure_is_from": "the Materials Project"}, {"formula": "Mg", "share_of_atoms": 0.2}], "energy_above_that_mixture_meV_per_atom": 97}, "notes_on_the_results": {"notes": ["No lower state came from starting with parallel or opposed spins."]}, "run_times": {"relaxation_and_ground_state": ["The learned potential PET-MAD, first guess at the structure, which DFT may not use (20 atoms): 12 s on 4 vCPUs (Intel Xeon).", "r²SCAN single point (20 atoms, 30 k-points, spin-polarised): 13 s on 4 vCPUs (AMD EPYC).", "r²SCAN single point, 12 runs: from 7 s (20 atoms, 120 k-points, light settings) to 25 s (40 atoms, 64 k-points, spin-polarised, light settings) on 16 vCPUs, summing to 3.0 min.", "r²SCAN relaxation, 2 runs (20 atoms, 6 steps): 19 s (120 k-points) and 28 s (324 k-points) on 16 vCPUs.", "r²SCAN single point with band energies (20 atoms, 175 k-points, bands at 230 k-points): 21 s on 16 vCPUs (AMD EPYC).", "Together these used 67 vCPU-minutes."]}}